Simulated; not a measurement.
{"formula": "Zn2MoO4(SeO3)", "space_group": "P2_1", "property": "a calculation that gave no result", "of": "the gap's shift by zero-point motion and by warming, and its slope", "method": {"name": "the gap with temperature, starting from the crystal as relaxed in r²SCAN", "program": "Our DFT code for the ground state", "settings": {"functional": "PBEsol"}, "in_general": "Second-order perturbation theory (Allen, Heine and Cardona, non-adiabatic) shifts the ground state's band edges by PBEsol's or r²SCAN's harmonic phonons, corrected for long polar waves. Thermal expansion comes from a learned potential, which relaxes the crystal itself, and its effect from the ground state's method. Anharmonicity, spin–orbit coupling and excitons are omitted. PBE's zero-point shifts mostly lie within 25% of measured ones (Miglio and others, 2020), and slopes are usually too gentle. A run that names no functional takes r²SCAN where the tool allows that for the crystal, and otherwise PBEsol. In our tests on 15 crystals, r²SCAN's zero-point shifts were 40% over measured ones at the median. PBEsol's shifts are ABINIT's or Quantum ESPRESSO 7.5's, with our own pseudopotentials. r²SCAN's are VASP's, from displaced supercells. Our scripts join the sums and work out α, the expansion, supercells' force constants and, outside ABINIT, the longest waves."}, "notes": ["Its times may leave out other runs that it had begun."], "structure": {"cell": {"a": 5.146, "b": 8.321, "c": 7.228, "beta": 98.66}, "sites": [["Zn", "2a", 0.0345, 0, 0.2726], ["Zn", "2a", 0.4394, 0.1767, 0.9853], ["Mo", "2a", 0.4272, 0.665, 0.4836], ["Se", "2a", 0.0391, 0.8783, 0.8854], ["O", "2a", 0.1664, 0.3426, 0.9512], ["O", "2a", 0.2043, 0.6993, 0.8799], ["O", "2a", 0.2206, 0.514, 0.5517], ["O", "2a", 0.2522, 0.846, 0.4498], ["O", "2a", 0.2594, 0.9773, 0.0489], ["O", "2a", 0.2946, 0.1869, 0.338], ["O", "2a", 0.478, 0.109, 0.7327]], "relaxed_in": "r²SCAN", "starting_structure": "a measured one from the Crystallography Open Database"}, "notes_on_the_results": {"notes": ["On the meshes that this cell's shape and symmetry call for, the gap with temperature could need more than the 64 GiB of memory that a run is given here."]}}